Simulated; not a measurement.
{"formula": "C12H2F8N2", "space_group": "P2_1/c", "property": "refractive index and optical absorption", "method": {"name": "r²SCAN+rVV10 by independent particles, moved to HSE06's gap, without excitons, local fields, phonons or spin–orbit coupling", "program": "dft", "known_error": "In our tests on three crystals of molecules or rare-gas atoms the refractive index was 6 to 9% too high, partly because their relaxed cells are denser than the measured ones."}, "notes": ["Local fields, which are strong in a molecule or a molecular ion, would lower the index most along its bonds, and can halve the birefringence.", "The onsets rest on HSE06's gap, which is too narrow in such crystals, and leave out excitons, which lower a real edge and so take back much of that error, or reverse it. In our two tests, that gap lay 0.3 and 0.4 eV above the measured edge of absorption.", "Coordinates of k are in the reciprocal axes of the conventional cell."], "caution": "The crystal's structure or ground state is in some doubt; see the notes after the results.", "structure": {"cell": {"a": 6.059, "b": 9.566, "c": 10.425, "beta": 120.29}, "sites": [["C", "4e", 0.1001, 0.1656, 0.1892], ["C", "4e", 0.1148, 0.1947, 0.6612], ["C", "4e", 0.2215, 0.0645, 0.1526], ["C", "4e", 0.2576, 0.1586, 0.5967], ["C", "4e", 0.3589, 0.0991, 0.0813], ["C", "4e", 0.3789, 0.2422, 0.0573], ["H", "4e", 0.0199, 0.1158, 0.6901], ["N", "4e", 0.4591, 0.5141, 0.5436], ["F", "4e", 0.0304, 0.6264, 0.2443], ["F", "4e", 0.2015, 0.569, 0.6825], ["F", "4e", 0.2827, 0.024, 0.5719], ["F", "4e", 0.4815, 0.7128, 1]], "relaxed_in": "r²SCAN+rVV10", "starting_structure": "a measured one from the Crystallography Open Database"}, "values": {"refractive_index_at_long_wavelengths": 1.85, "electronic_permittivity": 3.41, "refractive_index_at_589_nm": 1.97, "refractive_index_at_589_nm_by_polarisation": {"at 59° from c": 1.44, "along b": 2.08, "at 28° from a": 2.3}, "birefringence_at_long_wavelengths": 0.679, "birefringence_at_589_nm": 0.864, "abbe_number": 6.8, "onset_of_direct_absorption_at_1_per_μm_eV": 2.92, "onset_above_band_gap_eV": 0.11, "onset_of_direct_absorption_at_10_per_μm_eV": 3.16, "direct_absorption_at_589_nm_per_μm": 0, "efficiency_of_an_ideal_solar_cell_0.5_μm_thick_by_direct_absorption_percent": 5.5}, "ground_state": {"method": "r²SCAN+rVV10", "program": "dft", "energy_above_hull_meV_per_atom": 382, "magnetic_order": "none"}, "notes_on_the_results": {"notes": ["Every transition is moved up by 1.09 eV, which makes the least direct gap 2.87 eV, as in HSE06. The band gap in HSE06 is 2.81 eV, and without phonons nothing is absorbed between the two.", "The transition across r²SCAN+rVV10's least direct gap, at the zone-boundary point k = (0.5, 0, 0), is forbidden or nearly so: its Kane energy 2|p|²/m is under 0.01 eV. The first transition at that point whose mean Kane energy is 1 eV or more lies 1.04 eV higher.", "Some polarisation reaches 1 per μm at 2.91 eV, and at 3.22 eV all of them do, a spread of 0.31 eV. The first polarisation lies at 18° from c and the last at 54° from a, 85° apart.", "Up to 10 eV, the mean ε₂, smoothed by 0.1 eV, has peaks of 9.1 at 3.8 eV, 4.8 at 6.4 eV, 2.3 at 7.7 eV and 0.45 at 8.5 eV.", "Sunlight (AM1.5G) offers 3.0 mA/cm² above the band gap of 2.81 eV, of which a film 500 nm thick on a mirror, with no reflection at its front, absorbs 2.4 by direct transitions. With only the radiative loss of a perfect absorber with that gap, a film's efficiency would be 5.5%.", "The remaining notes are on the crystal's structure and ground state.", "Its volume ends 5% smaller than in the measured structure from which it began. The calculation leaves out thermal and zero-point expansion.", "In our tests on crystals of molecules, so narrow a gap in r²SCAN+rVV10 was typically 25 to 40% narrower than HSE06's, which may itself be too narrow."]}, "run_times": {"this_property": ["HSE06 single point with band energies (48 atoms, 20 k-points, bands at 7 k-points): 54 s on 16 vCPUs (Intel Xeon).", "r²SCAN+rVV10 single point with independent-particle optics (48 atoms, 45 k-points, 238 bands, k·p interpolation between the k-points): 55 s on 16 vCPUs (Intel Xeon).", "r²SCAN+rVV10 single point with independent-particle optics (48 atoms, 45 k-points, 1 k-point for the optics, 64 empty bands): 23 s on 16 vCPUs (AMD EPYC).", "Together these used 35 vCPU-minutes."]}}